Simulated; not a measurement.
{"formula": "Ba2SiO4", "space_group": "Pnma", "property": "phonon spectrum", "method": {"name": "harmonic phonons by finite displacements in r²SCAN", "program": "The DFT code for the forces and phonopy 4.13 for the interpolation, with our own scripts for the force constants and sums", "known_error": "In our tests of r²SCAN on insulators without moments, the highest optical frequency at Γ, without any longitudinal shift, was typically 1.3% from the measured one (91 crystals) and the entropy at 298 K 1.2% (62), with nine in ten within about 6 and 4%, but one soft polar mode was 30% too low."}, "notes": ["The force constants are from frozen waves at 8 distinct wavevectors, on a superlattice that is at least 11 Å across.", "The LO–TO splitting is from Born charges and ε∞ found by perturbation theory with r²SCAN.", "The optical frequencies at Γ are without the shift of the longitudinal modes.", "The sums over the modes are given whether or not the crystal survives to each temperature, and leave out anharmonicity and thermal expansion.", "An instability between the calculated wavevectors could be missed, as could a weak one to a uniform strain.", "The Debye temperature is that of a Debye spectrum with the same mean frequency, and can lie far from the usual one, which rests on the sound waves.", "The dispersion's lines are in the reciprocal axes of the conventional cell, and run from Γ up to the wave that doubles the primitive cell. A point with * is interpolated, which is least sure for the lowest branches, and can make a real mode imaginary. At ζ = 0 the longitudinal modes have their shift for that direction.", "Wavevectors q are in the reciprocal axes of the conventional cell.", "The remaining notes are on the crystal's structure and ground state.", "The gap in r²SCAN is typically 20 to 30% too narrow, by our tests."], "structure": {"cell": {"a": 7.521, "b": 5.802, "c": 10.257}, "sites": [["Ba", "4c", 0.0086, 0.25, 0.1943], ["Ba", "4c", 0.3389, 0.25, 0.9155], ["Si", "4c", 0.272, 0.25, 0.5794], ["O", "4c", 0.1941, 0.25, 0.4291], ["O", "4c", 0.4885, 0.25, 0.584], ["O", "8d", 0.1929, 0.0189, 0.6498]], "relaxed_in": "r²SCAN", "starting_structure": "a calculated one from the Materials Project"}, "values": {"has_imaginary_modes": false, "highest_frequency_cm-1": 979, "optical_frequencies_at_gamma_cm-1": [48, 58, 58, 64, 65, 70, 73, 81, 82, 84, 85, 87, 90, 97, 98, 99, 100, 108, 111, 112, 118, 127, 130, 132, 146, 146, 148, 150, 155, 156, 159, 159, 166, 172, 173, 174, 179, 185, 192, 194, 194, 204, 208, 235, 239, 341, 343, 344, 358, 358, 361, 365, 388, 481, 482, 484, 485, 490, 493, 494, 495, 500, 504, 518, 532, 823, 824, 824, 826, 861, 869, 872, 894, 894, 895, 896, 907, 915, 920, 930, 933], "highest_longitudinal_frequency_at_gamma_cm-1": 979, "frequencies_at_zone_boundary_cm-1": {"q = (0, 0, 1/2)": [31, 31, 41, 41, 62, 62, 70, 70, 73, 73, 86, 86, 90, 90, 91, 91, 95, 95, 104, 104, 110, 110, 117, 117, 121, 121, 131, 131, 153, 153, 157, 157, 161, 161, 162, 162, 170, 170, 184, 184, 189, 189, 195, 195, 217, 217, 263, 263, 343, 343, 350, 350, 360, 360, 379, 379, 482, 482, 486, 486, 494, 494, 497, 497, 499, 499, 529, 529, 825, 825, 826, 826, 865, 865, 894, 894, 896, 896, 911, 911, 922, 922, 936, 936], "q = (1/2, 0, 0)": [45, 45, 54, 54, 68, 68, 71, 71, 78, 78, 82, 82, 88, 88, 94, 94, 99, 99, 102, 102, 110, 110, 124, 124, 129, 129, 143, 143, 145, 145, 157, 157, 158, 158, 161, 161, 167, 167, 186, 186, 186, 186, 190, 190, 227, 227, 266, 266, 348, 348, 353, 353, 354, 354, 380, 380, 482, 482, 484, 484, 485, 485, 492, 492, 510, 510, 519, 519, 825, 825, 828, 828, 866, 866, 890, 890, 894, 894, 895, 895, 931, 931, 959, 959], "q = (0, 1/2, 1/2)": [52, 52, 55, 55, 70, 70, 75, 75, 79, 79, 83, 83, 89, 89, 95, 95, 98, 98, 106, 106, 117, 117, 129, 129, 138, 138, 142, 142, 143, 143, 159, 159, 161, 161, 168, 168, 186, 186, 191, 191, 203, 203, 213, 213, 218, 218, 228, 228, 344, 344, 349, 349, 376, 376, 378, 378, 473, 473, 490, 490, 497, 497, 506, 506, 514, 514, 516, 516, 822, 822, 824, 824, 865, 865, 865, 865, 906, 906, 915, 915, 915, 915, 958, 958], "q = (0, 1/2, 0)": [54, 54, 58, 58, 64, 64, 70, 70, 81, 81, 88, 88, 89, 89, 93, 93, 102, 102, 109, 109, 119, 119, 127, 127, 128, 128, 144, 144, 151, 151, 153, 153, 166, 166, 172, 172, 182, 182, 198, 198, 204, 204, 207, 207, 216, 216, 226, 226, 342, 342, 352, 352, 372, 372, 381, 381, 476, 476, 487, 487, 497, 497, 507, 507, 511, 511, 518, 518, 823, 823, 824, 824, 864, 864, 866, 866, 907, 907, 909, 909, 919, 919, 959, 959], "q = (1/2, 0, 1/2)": [56, 56, 57, 57, 63, 63, 64, 64, 82, 82, 88, 88, 91, 91, 92, 92, 106, 106, 111, 111, 112, 112, 127, 127, 129, 129, 133, 133, 137, 137, 155, 155, 157, 157, 166, 166, 168, 168, 182, 182, 186, 186, 191, 191, 242, 242, 248, 248, 349, 349, 353, 353, 360, 360, 380, 380, 483, 483, 484, 484, 487, 487, 492, 492, 512, 512, 513, 513, 826, 826, 827, 827, 872, 872, 886, 886, 895, 895, 895, 895, 936, 936, 952, 952], "q = (1/2, 1/2, 0)": [59, 59, 59, 59, 77, 77, 77, 77, 88, 88, 88, 88, 96, 96, 96, 96, 117, 117, 117, 117, 123, 123, 123, 123, 144, 144, 144, 144, 153, 153, 153, 153, 171, 171, 171, 171, 176, 176, 176, 176, 202, 202, 202, 202, 231, 231, 231, 231, 352, 352, 352, 352, 378, 378, 378, 378, 480, 480, 480, 480, 491, 491, 491, 491, 514, 514, 514, 514, 825, 825, 825, 825, 866, 866, 866, 866, 912, 912, 912, 912, 939, 939, 939, 939], "q = (1/2, 1/2, 1/2)": [60, 60, 60, 60, 78, 78, 78, 78, 79, 79, 79, 79, 97, 97, 97, 97, 116, 116, 116, 116, 128, 128, 128, 128, 142, 142, 142, 142, 151, 151, 151, 151, 170, 170, 170, 170, 177, 177, 177, 177, 203, 203, 203, 203, 233, 233, 233, 233, 352, 352, 352, 352, 377, 377, 377, 377, 482, 482, 482, 482, 491, 491, 491, 491, 513, 513, 513, 513, 825, 825, 825, 825, 865, 865, 865, 865, 911, 911, 911, 911, 940, 940, 940, 940]}, "dispersion_cm-1": {"(ζ, 0, 0)": {"ζ = 0": [0, 0, 0, 48, 58, 58, 64, 65, 70, 75, 81, 82, 84, 85, 87, 90, 97, 98, 99, 100, 108, 111, 114, 118, 127, 130, 132, 145, 146, 148, 150, 155, 156, 159, 159, 166, 173, 174, 179, 185, 185, 192, 194, 204, 208, 235, 235, 298, 341, 343, 344, 358, 358, 361, 365, 388, 481, 481, 484, 485, 490, 493, 495, 497, 504, 518, 522, 532, 823, 824, 824, 826, 861, 869, 872, 894, 894, 895, 896, 915, 920, 930, 933, 979], "ζ = 1/4*": [30, 31, 46, 58, 60, 66, 68, 69, 70, 77, 78, 83, 87, 87, 91, 91, 93, 98, 99, 101, 104, 115, 123, 123, 129, 130, 135, 144, 145, 148, 153, 153, 156, 158, 158, 170, 171, 171, 178, 181, 188, 191, 192, 196, 216, 233, 245, 289, 343, 346, 347, 355, 359, 361, 365, 388, 480, 483, 484, 484, 486, 492, 494, 494, 508, 510, 524, 525, 824, 824, 826, 828, 863, 869, 876, 894, 894, 895, 896, 907, 927, 931, 940, 974], "ζ = 1/2": [45, 45, 54, 54, 68, 68, 71, 71, 78, 78, 82, 82, 88, 88, 94, 94, 99, 99, 102, 102, 110, 110, 124, 124, 129, 129, 143, 143, 145, 145, 157, 157, 158, 158, 161, 161, 167, 167, 186, 186, 186, 186, 190, 190, 227, 227, 266, 266, 348, 348, 353, 353, 354, 354, 380, 380, 482, 482, 484, 484, 485, 485, 492, 492, 510, 510, 519, 519, 825, 825, 828, 828, 866, 866, 890, 890, 894, 894, 895, 895, 931, 931, 959, 959]}, "(0, ζ, 0)": {"ζ = 0": [0, 0, 0, 48, 58, 58, 64, 65, 70, 73, 81, 82, 84, 87, 90, 91, 97, 98, 99, 105, 108, 111, 112, 118, 127, 132, 145, 146, 148, 150, 155, 156, 158, 159, 159, 166, 172, 174, 179, 185, 192, 194, 194, 204, 208, 235, 239, 267, 341, 343, 344, 358, 358, 361, 365, 388, 481, 481, 485, 490, 493, 494, 495, 500, 504, 504, 518, 532, 823, 824, 824, 826, 861, 869, 872, 894, 895, 896, 907, 915, 920, 930, 933, 963], "ζ = 1/4*": [32, 40, 54, 56, 60, 66, 66, 66, 71, 79, 85, 86, 86, 86, 94, 95, 98, 102, 109, 112, 113, 116, 116, 118, 128, 129, 135, 146, 147, 153, 155, 158, 167, 169, 170, 176, 176, 180, 182, 189, 193, 194, 199, 203, 210, 220, 226, 256, 339, 349, 351, 359, 359, 366, 370, 386, 476, 479, 485, 491, 494, 497, 502, 504, 505, 511, 516, 526, 823, 823, 824, 825, 861, 866, 868, 881, 901, 904, 906, 912, 920, 926, 942, 964], "ζ = 1/2": [54, 54, 58, 58, 64, 64, 70, 70, 81, 81, 88, 88, 89, 89, 93, 93, 102, 102, 109, 109, 119, 119, 127, 127, 128, 128, 144, 144, 151, 151, 153, 153, 166, 166, 172, 172, 182, 182, 198, 198, 204, 204, 207, 207, 216, 216, 226, 226, 342, 342, 352, 352, 372, 372, 381, 381, 476, 476, 487, 487, 497, 497, 507, 507, 511, 511, 518, 518, 823, 823, 824, 824, 864, 864, 866, 866, 907, 907, 909, 909, 919, 919, 959, 959]}, "(0, 0, ζ)": {"ζ = 0": [0, 0, 0, 48, 58, 62, 64, 65, 70, 73, 81, 82, 84, 85, 87, 90, 97, 98, 100, 108, 111, 111, 112, 118, 127, 130, 132, 145, 146, 148, 153, 155, 158, 159, 166, 172, 173, 174, 179, 185, 192, 194, 194, 199, 204, 235, 239, 278, 341, 343, 344, 358, 358, 361, 365, 388, 481, 484, 485, 490, 493, 494, 495, 496, 500, 509, 518, 532, 823, 824, 826, 827, 861, 869, 894, 894, 895, 896, 907, 915, 917, 930, 933, 936], "ζ = 1/4*": [16, 22, 36, 43, 55, 66, 67, 67, 69, 75, 83, 83, 85, 87, 89, 91, 95, 99, 106, 107, 110, 111, 111, 115, 125, 127, 130, 141, 148, 152, 155, 155, 157, 158, 165, 170, 170, 172, 183, 185, 187, 193, 194, 196, 208, 228, 249, 274, 342, 344, 345, 356, 358, 361, 370, 386, 482, 483, 485, 488, 493, 494, 495, 496, 500, 504, 524, 531, 824, 824, 826, 827, 863, 868, 894, 894, 896, 896, 908, 913, 919, 927, 935, 936], "ζ = 1/2": [31, 31, 41, 41, 62, 62, 70, 70, 73, 73, 86, 86, 90, 90, 91, 91, 95, 95, 104, 104, 110, 110, 117, 117, 121, 121, 131, 131, 153, 153, 157, 157, 161, 161, 162, 162, 170, 170, 184, 184, 189, 189, 195, 195, 217, 217, 263, 263, 343, 343, 350, 350, 360, 360, 379, 379, 482, 482, 486, 486, 494, 494, 497, 497, 499, 499, 529, 529, 825, 825, 826, 826, 865, 865, 894, 894, 896, 896, 911, 911, 922, 922, 936, 936]}}, "density_of_states": {"bin_width_cm-1": 50, "percent_of_modes": [2, 18, 16, 16, 5, 1, 2, 8, 0, 9, 5, 0, 0, 0, 0, 0, 5, 6, 7, 1]}, "mean_frequency_cm-1": 349, "mean_frequency_by_element_cm-1": {"Ba": 102, "Si": 586, "O": 414}, "debye_temperature_of_the_mean_frequency_K": 670, "widest_gap_cm-1": 290, "branch_groups": [{"branches": 48, "range_cm-1": [0, 298], "kinetic_energy_percent": {"Ba": 50, "O": 43}}, {"branches": 8, "range_cm-1": [339, 388], "kinetic_energy_percent": {"O": 99}}, {"branches": 12, "range_cm-1": [473, 532], "kinetic_energy_percent": {"O": 75, "Si": 24}}, {"branches": 4, "range_cm-1": [822, 828], "kinetic_energy_percent": {"O": 96}}, {"branches": 12, "range_cm-1": [861, 979], "kinetic_energy_percent": {"O": 56, "Si": 44}}], "zero_point_energy_meV_per_atom": 65.0, "vibrational_free_energy_meV_per_atom": {"50 K": 65, "100 K": 62, "200 K": 47, "298 K": 25, "600 K": -79, "1000 K": -271}, "vibrational_entropy_J_per_K_mol_atoms": {"50 K": 2.9, "100 K": 8.7, "200 K": 18.1, "298 K": 25.1, "600 K": 39.9, "1000 K": 52.0}, "isochoric_heat_capacity_J_per_K_mol_atoms": {"50 K": 5.6, "100 K": 11.0, "200 K": 16.2, "298 K": 19.1, "600 K": 22.8, "1000 K": 24.1}, "isochoric_specific_heat_at_298_K_J_per_g_K": 0.364, "mean_on_site_force_constant_N_per_m": {"Ba": 102, "Si": 730, "O": 235}, "rms_displacement_along_one_axis_at_298_K_Å": {"Ba": 0.092, "Si": 0.073, "O": 0.114}, "rms_displacement_along_one_axis_at_0_K_Å": {"Ba": 0.038, "Si": 0.042, "O": 0.065}, "rms_displacement_by_axis_at_298_K_Å": {"Ba": {"a": 0.082, "b": 0.098, "c": 0.096}, "Si": {"a": 0.071, "b": 0.075, "c": 0.074}, "O": {"a": 0.104, "b": 0.118, "c": 0.118}}}, "measured": ["Measured: heat capacity 134.9 J/(mol K) (298 K).", "Measured: heat capacity 134.7 J/(mol K) (296.34 K).", "Measured: highest zone-centre phonon 910 cm⁻¹ (powder, Raman).", "Measured: standard entropy 42.1 cal/(mol K) (298 K).", "Measured: standard entropy 26.1 J/(K·mol of atoms) (298 K).", "Measured: standard entropy 43.5 cal/(mol K) (298 K)."], "ground_state": {"method": "r²SCAN", "program": "dft", "energy_above_hull_meV_per_atom": 0, "magnetic_order": "none"}, "notes_on_the_results": {"notes": ["The zone's boundary is listed only where a wave doubles the cell. The softest mode there has 73% of its kinetic energy on Ba and 20% on O, and moves the atoms mostly along b. O moves furthest."]}, "run_times": {"this_property": ["r²SCAN single point (28 atoms, 32 k-points): 27 s on 4 vCPUs (AMD EPYC).", "r²SCAN single point, 109 runs: from 10 s (28 atoms, 32 k-points) to 28 s (56 atoms, 16 k-points) on 16 vCPUs (AMD EPYC), summing to 34 min.", "r²SCAN DFPT permittivity and Born charges with their ground state (28 atoms, 24 k-points, further k-points of its own for the field's response): 16 s on 16 vCPUs (AMD EPYC).", "phonopy, phonon spectrum and thermal properties from given force constants (28 atoms): 9 s on 4 vCPUs (Intel Xeon).", "phonopy, phonon density of states from given force constants (28 atoms): 2 s on 4 vCPUs (Intel Xeon).", "phonopy, phonon dispersion from given force constants (28 atoms): 2 s on 4 vCPUs (Intel Xeon).", "Together these used 9.0 vCPU-hours."]}}